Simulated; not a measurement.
{"formula": "KC3O4N3", "space_group": "C2/m", "property": "point defect", "of": {"defect": "S on O's site", "site": ["O", "8j", 0.1917, 0.2518, 0.6901]}, "method": {"name": "r²SCAN supercell at one k-point, searched from several starting structures in PBEsol, corrected for its size, and set against HSE06's band edges", "program": "VASP 6.6.1, with our DFT code for the band edges and the permittivity, and pydefect 0.10.1 for the correction"}, "notes": ["The remaining notes are on the crystal's structure and ground state.", "The gap in r²SCAN is typically 20 to 30% too narrow, by our tests."], "caution": "Some of these results are doubtful; see the notes after them.", "structure": {"cell": {"a": 11.751, "b": 9.658, "c": 5.267, "beta": 112.05}, "sites": [["K", "4i", 0.1654, 0, 0.3703], ["C", "4g", 0, 0.4262, 0], ["C", "8j", 0.081, 0.3893, 0.8661], ["O", "8j", 0.0534, 0.1553, 0.8117], ["O", "8j", 0.1917, 0.2518, 0.6901], ["N", "4i", 0.3708, 0, 0.2082], ["N", "8j", 0.1105, 0.2586, 0.7871]], "relaxed_in": "r²SCAN", "starting_structure": "a measured one from the Crystallography Open Database"}, "values": {"host_band_gap_eV": 1.61, "stable_charges": [0], "further_charges_may_be_stable": true, "transition_levels": [], "formation_energy_with_fermi_level_at_valence_band_top_eV": {"0": 0.37, "-1": 2.13}, "formation_energy_with_fermi_level_in_mid_gap_eV": 0.37, "growth_for_these_energies": {"chemical_potentials_from_elements_at_0_K_eV": {"S": -0.47, "O": -2.05}, "in_equilibrium_with": ["the phases into which the crystal would decompose, in its place", "elemental C", "solid K₂C₂O₅ from our own calculations", "solid K₂SO₄ from the Materials Project"]}}, "ground_state": {"method": "r²SCAN", "program": "our DFT code", "energy_above_hull_meV_per_atom": 700, "magnetic_order": "none"}, "notes_on_the_results": {"notes": ["Charges from +2 to −2 were calculated, in a supercell of 66 atoms whose images lie 9.7 Å apart. There, at one mean-value k-point, away from Γ, VASP relaxed 16 defect structures with PBEsol, and then, with r²SCAN, the best at each charge that the defect held. A relaxation stops, often at its first step in the second functional, once it is predicted to gain under 4 meV more in the first or 8 meV in the second, and that gain is counted. One that runs out of steps may have up to 50 meV left. The size correction (after Kumagai and Oba) uses a static permittivity of 4.1 to 9.9 by axis. Of two sites it is on the one that is lowest at a charge of 0, by 0.15 eV in PBEsol. Its other charges were started only there, and on another site its levels may differ.", "Aligned by the mean electrostatic potential, HSE06's valence-band top lies 0.18 eV below r²SCAN's, and its conduction-band bottom 0.31 eV above r²SCAN's, whose gap is 1.12 eV with the supercell's settings. Unless it is said below, a deep level stays put while those edges move, so its depth changes by that edge's shift.", "No negative state was found to be stable in the gap (though the crossing (0/−1) lies only 0.15 eV inside the conduction band).", "At a charge of 0, it has 1 N at 1.65 Å, where O had 1 N at 1.24 Å, and lies 0.3 Å off the site. At a charge of +1 the defect has the localised hole. 59% of its orbital is on one S, with 24% on one O nearby. The S's bond to N, of 1.65 Å, lengthens by 0.02 Å.", "At a charge of +2 it or the atoms near it can rearrange, but the best such structure that was found misses being stable by 0.57 eV where it comes nearest: it has 1 N at 1.81 Å and 1 C at 1.84 Å, where O had 1 N at 1.24 Å, and lies 0.8 Å off the site.", "By these energies the crystal can't form from N₂ and O₂ at 1000 K and 1 bar (−1.03 eV for N and −1.10 eV for O), so, of the growths that its competing phases allow, the one that needs the least of those gases is taken, whether or not it is the best. These energies put the crystal 696 meV per atom above its competing phases of other formulas, so it is taken as level with them, which narrows the chemical potentials' range or fixes them.", "The following capture's numbers are only for information, and aren't settled, since the energy of one of its two charges isn't. At a charge of +1 the defect can capture an electron from the conduction-band bottom, which frees 1.35 eV. The atoms then move, by 3.0 amu^½ Å in mass-weighted distance, and give 0.71 eV to phonons, so the emission peaks at 0.64 eV. Of that relaxation, 0.27 eV is the correction for the cell's size, mostly for the ions' polarisation beyond it. The motion and its forces are only those within the cell. By the forces that set off that motion, the phonons' mean energy is 80 meV, and so the Huang–Rhys factor is 8.9. That makes the band 0.56 eV wide at half its height in the cold, and 0.59 eV at 300 K. The two states' parabolas cross 0.14 eV up, which is the classical barrier to capture without light. Any error in HSE06's gap passes into these energies.", "At a charge of +1 no opposite charge draws the hole, and the perfect crystal may trap one about as deeply, as it did in about half of our other such cases. So that charge's energy and levels aren't settled. Whether a charge more positive than 0 is stable isn't known, since that turns on an energy that this method can't give.", "These numbers aren't settled, and are only for information. With the Fermi level at the valence-band top, the formation energy came out at 0.69 eV at a charge of +2 and 0.11 eV at +1. A localised carrier's energy is from an orbital of the distorted cell without it, and moves with its band edge from r²SCAN to HSE06. Counted from the valence-band top, the runs put the level (+1/0) at 0.26 eV.", "No growth is in equilibrium with so unstable a crystal. Its own atoms' chemical potentials are on average 0.70 eV higher than those that are used, and one element's may be many times that, which would shift the formation energies, but not the levels.", "At a charge of −1, where it isn't stable, the last carriers may be the band's own, which only so small a cell holds near the defect. An electron that might trap itself beside it wasn't sought. Only the nearest neighbours are listed, so longer bonds may be left out."], "on_the_method": {"known_error": "This sort of defect wasn't checked systematically, but donors' levels deeper than 0.1 eV were 0.4 eV from measured ones on average, and anion vacancies' 0.6 eV; formation energies were 0.5 eV off for Schottky and Frenkel pairs, nearly all in halides, and a like calculation of neutral oxygen vacancies was 0.8 eV off."}}, "run_times": {"this_property": ["Our DFT code, r²SCAN single point (22 atoms, 36 k-points): 13 s on 4 vCPUs (Intel Xeon).", "Our DFT code, HSE06 single point with band energies (22 atoms, 75 k-points, bands at 4 k-points): 3.3 min on 16 vCPUs (AMD EPYC).", "Our DFT code, r²SCAN single point with band energies (22 atoms, 75 k-points, bands at 4 k-points): 16 s on 4 vCPUs (Intel Xeon).", "Our DFT code, r²SCAN DFPT Γ-point phonons, permittivity and Born charges with their ground state (22 atoms, 90 k-points, further k-points of its own for the field's response): 1.7 min on 16 vCPUs (AMD EPYC).", "pydefect, finite-size charge corrections, 19 runs: 2 to 4 s each on 4 vCPUs, summing to 53 s.", "Its runs, timed or not, include those on the perfect crystal, and any on an element, but not those behind its hull of competing phases."]}}